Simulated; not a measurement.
{"formula": "Ba2Mn3Sb2O2", "space_group": "I4/mmm", "property": "magnetic moments under pressure", "method": {"name": "r²SCAN, from cells of slightly less and more volume with the shape and atoms relaxed, at 0 K", "program": "dft", "known_error": "In our tests of r²SCAN on three strongly magnetic metals, the net moment's fall with pressure was within 12% of the measured one in two of them, but three times too small in YFe₂, and in 29 crystals whose d ln m/d ln V was 1 or more, another meta-GGA found no magnetic order in half, and typically differed by a factor of two in the rest."}, "notes": ["r²SCAN can give V, Cr or Mn moments that are too large, or that the real metal lacks, and may then make it far too soft. In one test, on ten metals in which a third or more of the atoms were of those elements and had at least 1 μB, three bulk moduli were 24 to 43% below the measured ones, and the rest within 18%.", "The values leave out spin–orbit coupling.", "The remaining notes are on the crystal's structure and ground state.", "r²SCAN can give a metal moments that are too large, or that the real one lacks, and can choose the wrong order.", "r²SCAN's large moments on Mn made several metals' volumes over 5% too large in our tests."], "caution": "The crystal's structure or ground state is in some doubt; see the notes after the results.", "values": {"log_moment_slope_with_log_volume": 0.23, "hydrostatic_bulk_modulus_GPa": 55.1}, "structure": {"cell": {"a": 4.337, "c": 20.983}, "sites": [["Ba", "4e", 0, 0, 0.4176], ["Mn", "2a", 0, 0, 0], ["Mn", "4d", 0, 0.5, 0.25], ["Sb", "4e", 0, 0, 0.1706], ["O", "4c", 0, 0.5, 0]], "relaxed_in": "r²SCAN", "starting_structure": "a calculated one from the Materials Project"}, "ground_state": {"method": "r²SCAN", "program": "dft", "energy_above_hull_meV_per_atom": 9, "magnetic_order": "antiferromagnetic"}, "notes_on_the_results": {"notes": ["With 2% less and more volume (steps of 0.02 in ln V), and the shape and atoms relaxed, in the same magnetic order, the pressure changes by +1.15 and −1.06 GPa, which is a bulk modulus of 55.1 GPa. Each 1% of volume changes a by 0.23% and c by 0.54%.", "The integral of the spin density's size, which is 1.55 μB per atom, changes by −0.47% when squeezed and by +0.43% when stretched, so d ln m/d ln V is 0.23.", "The remaining notes are on the crystal's structure and ground state.", "In its magnetic order, a distortion shifts atoms by up to 0.01 Å, which is averaged out in the structure that is given.", "The ground state's bands, in r²SCAN, touch or overlap only slightly, and that functional can close a real gap."]}, "run_times": {"this_property": ["r²SCAN relaxation in a fixed cell, 6 runs (18 atoms, 252 k-points, spin-polarised): from 25 s (1 step) to 47 s (3 steps) on 16 vCPUs (AMD EPYC), summing to 3.5 min."]}}